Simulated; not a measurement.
{"formula": "La6PtP2Se3", "space_group": "C2/m", "property": "electric field gradients and quadrupole couplings", "method": {"name": "r²SCAN+rVV10", "program": "dft", "known_error": "In our tests on 74 crystals, none a known magnet or with a U, 83 quadrupole couplings lay typically 10% from the measured ones, but small ones can be far off, and in four salts with nearly degenerate d orbitals Fe's Mössbauer splittings were mostly 1.6 to 3 times too large."}, "notes": ["The gradients are for atoms at rest. Vzz is the tensor's principal value of largest size. A coupling is the size of eQVzz/h, for the isotope's tabulated quadrupole moment Q (Stone, IAEA, INDC(NDS)-0833, 2021). A site's number counts its element's sites in the structure's order.", "Spin–orbit coupling is left out, which can move the gradients at and beside Pt. In our tests it moved some heavy elements' by next to nothing, and Bi's in Bi₂Se₃ by over half.", "The gradients are those of the magnetic state, whose order, uneven filling of the orbitals or slight distortion can give a site a gradient or an asymmetry that the structure's symmetry forbids. Where it makes a site's atoms differ, the largest is given. An NQR line leaves out the hyperfine field of that order, which would split it."], "caution": "Some of these results are doubtful; see the notes after them.", "values": {"sites": {"La1": {"Vzz_1e21_V_per_m2": 1.09, "asymmetry": 0.77, "Vzz_axis": "along its bonds to Pt and Se", "isotope": "139La", "quadrupole_coupling_size_MHz": 5.41, "highest_NQR_line_MHz": 1.09}, "La2": {"Vzz_1e21_V_per_m2": 0.73, "asymmetry": 0.1, "Vzz_axis": "along its bonds to P and Se", "isotope": "139La", "quadrupole_coupling_size_MHz": 3.66, "highest_NQR_line_MHz": 0.783}, "La3": {"Vzz_1e21_V_per_m2": -3.78, "asymmetry": 0.96, "Vzz_axis": "along its bonds to P and Se", "isotope": "139La", "quadrupole_coupling_size_MHz": 18.8, "highest_NQR_line_MHz": 3.64}, "Pt": {"Vzz_1e21_V_per_m2": null}, "P": {"Vzz_1e21_V_per_m2": 0.57, "asymmetry": 0.24}, "Se1": {"Vzz_1e21_V_per_m2": -0.82, "asymmetry": 0.77}, "Se2": {"Vzz_1e21_V_per_m2": 0.92, "asymmetry": 0.9}}}, "structure": {"cell": {"a": 18.811, "b": 4.237, "c": 8.666, "beta": 103.7}, "sites": [["La", "4i", 0.166, 0, 0.0939], ["La", "4i", 0.1702, 0, 0.5742], ["La", "4i", 0.4965, 0, 0.7593], ["Pt", "2a", 0, 0, 0], ["P", "4i", 0.3329, 0, 0.6655], ["Se", "2c", 0, 0, 0.5], ["Se", "4i", 0.3327, 0, 0.1676]], "relaxed_in": "r²SCAN+rVV10", "starting_structure": "a calculated one from the Alexandria database"}, "ground_state": {"method": "r²SCAN+rVV10", "program": "dft", "energy_above_hull_meV_per_atom": 42, "magnetic_order": "ferromagnetic", "kind_of_order_is_decided_in_this_method": false}, "notes_on_the_results": {"notes": ["In 10²¹ V/m², Vzz comes out as −15.8 (asymmetry 0.54) at Pt. That isn't given as a value, since it's what is left of large parts that cancel, on which our codes have disagreed.", "At La1, a coarser mesh of k-points changes the gradient by 7%.", "At La2, a coarser mesh of k-points changes the gradient by 10%.", "At P, Se1 and Se2, a coarser mesh of k-points may change the gradient by up to a quarter, or by 0.04 × 10²¹ V/m² where it is small.", "Where the asymmetry is near 1, Vzz's sign and axis say little.", "The remaining notes are on the crystal's structure and ground state.", "The magnetic order is undecided, since a rougher run with opposed spins, which are slight within the atomic spheres, ended near or below parallel spins and wasn't followed up. DFT often gives a metal weak moments that the real one lacks, so this one's may not be real."]}, "run_times": {"this_property": ["r²SCAN+rVV10 single point with electric field gradients, 2 runs (12 atoms, spin-polarised): 41 s (288 k-points) and 2.1 min (600 k-points) on 16 vCPUs (AMD EPYC)."]}}